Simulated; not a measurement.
{"formula": "K2HgF4", "space_group": "Fdd2", "property": "relaxed structure and formation energy", "method": {"name": "r²SCAN", "program": "dft", "known_error": "On oxides and halides in our tests, it missed measured formation enthalpies by 0.07 eV per atom and volumes by 1% on average. Its competing phases and elements may have used any of our builds. Put on one zero, their energies agreed within 0.13 meV per atom in nine of ten, but about one magnetic run in fifty ended in another state."}, "notes": ["The values with spin–orbit coupling rest on a further run, with no atom moved. All the others leave it out.", "The hull is built from a list of measured and predicted phases of these elements, in the same method. Most of those were relaxed by a learned potential and then loosely by DFT, which in a few left the potential's cell as it was.", "A label such as F1 counts that element's sites, in the structure's order.", "The formation energy is relative to bcc K, solid Hg and F₂ molecules.", "The gap of a halide in r²SCAN is typically 25 to 35% too narrow, by our tests.", "With spin–orbit coupling a gap in r²SCAN is usually too narrow, so it needn't be nearer the real one than the gap without."], "caution": "Some of these results are doubtful; see the notes after them.", "structure": {"cell": {"a": 10.387, "b": 10.646, "c": 8.024}, "sites": [["K", "16b", 0.075, 0.188, 0], ["Hg", "8a", 0, 0, 0.3405], ["F", "16b", 0.1256, 0.4406, 0.5853], ["F", "16b", 0.0762, 0.15, 0.676]], "relaxed_in": "r²SCAN", "before_relaxation": {"source": "a calculated one from the Alexandria database", "space_group": "Fdd2", "cell": {"a": 11.391, "b": 12.886, "c": 7.621}, "sites": [["K", "16b", 0.0543, 0.2455, 0], ["Hg", "8a", 0, 0, 0.2594], ["F", "16b", 0.1066, 0.4162, 0.5429], ["F", "16b", 0.119, 0.1807, 0.6954]]}}, "values": {"formation_energy_eV_per_atom": -2.383, "energy_above_hull_meV_per_atom": 27, "cohesive_energy_eV_per_atom": 3.19, "band_gap_eV": 3.06, "gap_is_direct": false, "least_direct_gap_eV": 3.28, "density_g_per_cm3": 5.31, "volume_Å3_per_atom": 15.84, "magnetic_order": "none", "formation_energy_with_spin_orbit_eV_per_atom": -2.375, "band_gap_with_spin_orbit_eV": 2.94, "least_direct_gap_with_spin_orbit_eV": 3.19, "dimensions_of_bonding": 3, "is_polar": true, "nearest_neighbours_Å": {"Hg–F": 2.21, "K–F": 2.55}, "neighbours": {"K": "8 F at 2.55 to 2.84 Å", "Hg": "6 F (2 at 2.21, 2 at 2.41 and 2 at 2.51 Å)", "F1": "2 Hg at 2.41 and 2.51 Å and 4 K at 2.59 to 2.78 Å", "F2": "1 Hg at 2.21 Å and 4 K at 2.55 to 2.84 Å"}, "shortest_distances_of_other_pairs_Å": {"K–Hg": 3.47, "K–K": 3.49}, "lowest_mixture_of_other_formulas": [{"formula": "KHgF3", "space_group": "Pmma", "share_of_atoms": 0.714, "formation_energy_eV_per_atom": -2.177, "structure_is_from": "Alexandria"}, {"formula": "KF", "space_group": "Fm-3m", "share_of_atoms": 0.286, "formation_energy_eV_per_atom": -2.929, "structure_is_from": "the Materials Project"}], "energy_above_that_mixture_meV_per_atom": 9}, "notes_on_the_results": {"notes": ["DFT reaches this structure both by itself and after a learned potential has taken the relaxation's first steps. No distortion of lower symmetry was looked for, except any that an order of spins or orbitals brings, so the crystal may be unstable against one.", "The crystal's relaxation moved far from the starting structure.", "Through its 6 F, Hg shares corners with 4 Hg (Hg–F–Hg 119°). That count leaves out K.", "The crystal lies 27 meV per atom above another structure of this formula, one built by analogy with a form of K₂HgCl₄, in space group Pbam. That structure has a formation energy of −2.409 eV per atom and 17.7 Å³ per atom, and is listed with 14 atoms in its primitive cell. On its own mesh of k-points, that structure's gap is 3.0 eV in r²SCAN.", "No moments survive from a start with parallel spins.", "The band gap is indirect, from a point near k = (0.88, 0, 0) to Γ. The least direct gap lies at Γ. Here k is in the reciprocal axes of the conventional cell."]}, "run_times": {"relaxation_and_ground_state": ["The learned potential PET-MAD, first guess at the structure, which DFT may not use (14 atoms): 13 s on 4 vCPUs (Intel Xeon).", "r²SCAN single point, 4 runs (14 atoms): from 12 s (3×3×3 k-mesh) to 38 s (192 k-points) on 4 vCPUs (Intel Xeon), summing to 1.7 min.", "r²SCAN relaxation, 3 runs (14 atoms): from 13 s (3×3×3 k-mesh, 2 steps) to 46 s (3×3×3 k-mesh, 10 steps) on 4 vCPUs (Intel Xeon), summing to 1.7 min.", "r²SCAN single point with band energies, 3 runs (14 atoms, 45 k-points): from 11 s (bands at 9 k-points) to 38 s (bands at 57 k-points) on 4 vCPUs (Intel Xeon), summing to 75 s.", "r²SCAN+SOC single point with band energies, 2 runs (14 atoms, 3×3×3 k-mesh): 13 s (bands at 12 k-points) and 16 s (with a search for the band edges over many further k-points) on 16 vCPUs (Intel Xeon).", "Together these used 27 vCPU-minutes."]}}